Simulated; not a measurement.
{"formula": "Cs3Bi2", "space_group": "C2/c", "property": "phonon spectrum", "method": {"name": "harmonic phonons by finite displacements in r²SCAN+rVV10", "program": "The DFT code for the forces and phonopy 4.13 for the interpolation, with our own scripts for the force constants and sums", "known_error": "In our tests on crystals that r²SCAN makes magnetic metals, the highest optical frequency at Γ, without any longitudinal shift, was typically 4% from the measured one and at worst 19% (12 crystals), but it gave a stable ferromagnet (hcp Co) a large imaginary mode in two programs."}, "notes": ["The force constants are from frozen waves at 6 distinct wavevectors, on a superlattice that is at least 14 Å across. The softest waves were calculated again with more k-points.", "The electrons are smeared by 0.15 eV, which weakens any anomaly that comes from the Fermi surface.", "The sums over the modes are given whether or not the crystal survives to each temperature, and leave out anharmonicity, thermal expansion, the electrons' part and the spins' part.", "The k-points can move a metal's low modes far: in our tests a denser mesh raised one by half in one metal, and made a large imaginary one real in another.", "The spectrum is that of this magnetic state, and weak moments that the real metal lacks could hide an instability.", "An instability that the Fermi surface causes between the calculated wavevectors could be missed, as could a weak one to a uniform strain.", "The Debye temperature is that of a Debye spectrum with the same mean frequency, and can lie far from the usual one, which rests on the sound waves.", "The dispersion's lines are in the reciprocal axes of the conventional cell, and run from Γ up to the wave that doubles the primitive cell. A point with * is interpolated, which is least sure for the lowest branches, and can make a real mode imaginary.", "Wavevectors q are in the reciprocal axes of the conventional cell.", "The vibrations are calculated without spin–orbit coupling, which can shift them with such heavy atoms."], "caution": "Some of these results are doubtful; see the notes after them.", "values": {"has_imaginary_modes": false, "highest_frequency_cm-1": 128, "optical_frequencies_at_gamma_cm-1": [27, 28, 30, 34, 35, 37, 39, 40, 42, 43, 44, 46, 46, 47, 50, 55, 56, 56, 58, 60, 60, 67, 70, 70, 73, 120, 128], "frequencies_at_zone_boundary_cm-1": {"q = (0, 0, 1/2)": [14, 14, 21, 21, 30, 30, 32, 32, 36, 36, 41, 41, 44, 44, 45, 45, 49, 49, 52, 52, 58, 58, 62, 62, 69, 69, 71, 71, 124, 124], "q = (1/2, 1/2, 0)": [16, 22, 22, 28, 32, 33, 35, 36, 37, 38, 38, 41, 42, 44, 46, 48, 50, 50, 51, 52, 53, 55, 58, 61, 68, 70, 70, 72, 120, 122], "q = (1/2, 1/2, 1/2)": [17, 22, 25, 28, 30, 31, 34, 36, 37, 40, 40, 40, 42, 46, 46, 47, 49, 49, 51, 53, 54, 57, 58, 59, 67, 67, 72, 72, 120, 120], "q = (1, 0, 0)": [24, 28, 30, 32, 33, 34, 36, 37, 37, 39, 40, 40, 41, 45, 45, 46, 47, 48, 50, 50, 53, 54, 59, 61, 63, 68, 73, 75, 117, 119], "q = (1, 0, 1/2)": [30, 30, 32, 32, 34, 34, 36, 36, 36, 36, 39, 39, 43, 43, 44, 44, 46, 46, 48, 48, 59, 59, 60, 60, 69, 69, 69, 69, 117, 117]}, "dispersion_cm-1": {"(ζ, 0, 0)": {"ζ = 0": [0, 0, 0, 27, 28, 30, 34, 35, 37, 39, 41, 42, 43, 44, 46, 46, 47, 50, 55, 56, 56, 58, 59, 60, 67, 70, 70, 73, 120, 128], "ζ = 1/2*": [15, 20, 29, 30, 32, 33, 34, 35, 36, 36, 37, 41, 42, 44, 44, 45, 46, 50, 50, 52, 56, 58, 60, 62, 68, 69, 70, 72, 118, 123], "ζ = 1": [24, 28, 30, 32, 33, 34, 36, 37, 37, 39, 40, 40, 41, 45, 45, 46, 47, 48, 50, 50, 53, 54, 59, 61, 63, 68, 73, 75, 117, 119]}, "(0, ζ, 0)": {"ζ = 0": [0, 0, 0, 27, 28, 30, 34, 35, 37, 39, 41, 42, 43, 44, 46, 46, 47, 50, 55, 56, 56, 58, 59, 60, 67, 70, 70, 73, 120, 128], "ζ = 1/2*": [15, 20, 26, 29, 29, 33, 34, 35, 37, 38, 40, 41, 42, 43, 45, 45, 47, 51, 52, 54, 56, 57, 58, 61, 66, 69, 71, 73, 119, 123], "ζ = 1": [24, 28, 30, 32, 33, 34, 36, 37, 37, 39, 40, 40, 41, 45, 45, 46, 47, 48, 50, 50, 53, 54, 59, 61, 63, 68, 73, 75, 117, 119]}, "(0, 0, ζ)": {"ζ = 0": [0, 0, 0, 27, 28, 30, 34, 35, 37, 39, 41, 42, 43, 44, 46, 46, 47, 50, 55, 56, 56, 58, 59, 60, 67, 70, 70, 73, 120, 128], "ζ = 1/4*": [8, 9, 17, 24, 26, 29, 33, 35, 37, 40, 41, 41, 42, 43, 46, 47, 48, 50, 52, 52, 59, 59, 60, 61, 68, 70, 70, 72, 121, 127], "ζ = 1/2": [14, 14, 21, 21, 30, 30, 32, 32, 36, 36, 41, 41, 44, 44, 45, 45, 49, 49, 52, 52, 58, 58, 62, 62, 69, 69, 71, 71, 124, 124]}}, "density_of_states": {"bin_width_cm-1": 10, "percent_of_modes": [0, 4, 9, 23, 23, 17, 10, 7, 0, 0, 0, 3, 3]}, "mean_frequency_cm-1": 50, "mean_frequency_by_element_cm-1": {"Cs": 48, "Bi": 53}, "debye_temperature_of_the_mean_frequency_K": 96, "widest_gap_cm-1": 42, "branch_groups": [{"branches": 28, "range_cm-1": [0, 75], "kinetic_energy_percent": {"Cs": 64, "Bi": 36}}, {"branches": 2, "range_cm-1": [117, 128], "kinetic_energy_percent": {"Bi": 98}}], "zero_point_energy_meV_per_atom": 9.4, "vibrational_free_energy_meV_per_atom": {"50 K": 5, "100 K": -10, "200 K": -57, "298 K": -117, "600 K": -343, "1000 K": -705}, "vibrational_entropy_J_per_K_mol_atoms": {"50 K": 20.6, "100 K": 36.1, "200 K": 52.9, "298 K": 62.8, "600 K": 80.2, "1000 K": 92.9}, "isochoric_heat_capacity_J_per_K_mol_atoms": {"50 K": 20.7, "100 K": 23.7, "200 K": 24.6, "298 K": 24.8, "600 K": 24.9, "1000 K": 24.9}, "isochoric_specific_heat_at_298_K_J_per_g_K": 0.152, "mean_on_site_force_constant_N_per_m": {"Cs": 20, "Bi": 48}, "rms_displacement_along_one_axis_at_298_K_Å": {"Cs": 0.195, "Bi": 0.178}, "rms_displacement_along_one_axis_at_0_K_Å": {"Cs": 0.055, "Bi": 0.046}, "rms_displacement_by_axis_at_298_K_Å": {"Cs": {"a": 0.196, "b": 0.199, "c": 0.192}, "Bi": {"a": 0.169, "b": 0.195, "c": 0.164}}}, "structure": {"cell": {"a": 10.02, "b": 10.197, "c": 10.182, "beta": 103.39}, "sites": [["Cs", "4e", 0, 0.1606, 0.25], ["Cs", "8f", 0.2155, 0.4503, 0.9889], ["Bi", "8f", 0.0963, 0.221, 0.6605]], "relaxed_in": "r²SCAN+rVV10", "starting_structure": "a measured one from the Crystallography Open Database"}, "ground_state": {"method": "r²SCAN+rVV10", "program": "dft", "energy_above_hull_meV_per_atom": 22, "magnetic_order": "ferromagnetic", "kind_of_order_is_decided_in_this_method": false}, "notes_on_the_results": {"notes": ["Those differ slightly, which adds to the error of any difference between the runs, and can by itself fail a check.", "The zone's boundary is listed only where a wave doubles the cell. The softest mode there has 58% of its kinetic energy on Bi and 42% on Cs. Bi moves furthest.", "The forces are those of its calculated ferromagnetic order at 0 K.", "The remaining notes are on the crystal's structure and ground state.", "The magnetic order is undecided, since a rougher run with opposed spins, which are slight within the atomic spheres, ended near or below parallel spins and wasn't followed up. DFT often gives a metal weak moments that the real one lacks, so this one's may not be real.", "The moments vanish in a run with spin–orbit coupling, so the magnetic order that is given may exist only without it."]}, "run_times": {"this_property": ["r²SCAN+rVV10 single point, 84 runs (spin-polarised): from 58 s (10 atoms, 240 k-points) to 14 min (20 atoms, 256 k-points) on 16 vCPUs (Intel Xeon), summing to 8.1 h.", "r²SCAN+rVV10 single point, 14 runs (20 atoms, 256 k-points, spin-polarised): 37 to 60 min each on 16 vCPUs (Intel Xeon), summing to 12 h.", "phonopy, phonon spectrum and thermal properties from given force constants (10 atoms): 2 s on 4 vCPUs (AMD EPYC).", "phonopy, phonon density of states from given force constants (10 atoms): 2 s on 4 vCPUs (AMD EPYC).", "phonopy, phonon dispersion from given force constants (10 atoms): 2 s on 4 vCPUs (AMD EPYC).", "Together these used 316 vCPU-hours."]}}